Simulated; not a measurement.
{"formula": "WS2", "space_group": "P6_3/mmc", "property": "a dopant's or impurity's charge states, levels and formation energy", "of": {"defect": "interstitial Zn"}, "series": ["Guests between the atoms in WS2 (P6_3/mmc)", "Zn between the atoms in different crystals"], "results": {"r²SCAN+rVV10": {"method": {"name": "r²SCAN+rVV10 supercell at one k-point, searched from several starting structures in PBEsol, corrected for its size, and set against HSE06's band edges, with the energies of the states that are stable or nearly so from a larger supercell of 114 atoms at four k-points", "program": "VASP 6.6.1 for the supercells and the alignment of the band edges, and our DFT code for the host's permittivities, gap in HSE06 and competing phases, with our own scripts for the search, the relaxations and the size correction", "known_error": "As it's run here, against 10 measured levels of interstitials (all in Si or Ge), this method was 0.08 eV off on average, or 7% of the gap (18% at worst), where guessing mid-gap is 27% off. Any that it didn't find in the gap (2) count as at its edge. That passed our mark. The tests of the method as it's run here weren't blind: the calculation, and our rules for which values count, were refined after results on those cases had been seen, though nothing was fitted to them. Formation energies were checked only for 8 interstitial 3d metals in Si, and were 0.43 eV (16%) from measured ones on average, and mostly too low.", "formation_energies": "They are VASP's, all lowered by 0.02 eV, which is our DFT code's difference from it on single points at a charge of +1, each with its own elements. That is because VASP's PAW files here are lighter."}, "values": {"host_band_gap_in_HSE06_eV": 1.58, "stable_charges": [2, 1, 0], "further_charges_may_be_stable": true, "transition_levels": [{"charges": "+2/+1", "above_valence_band_eV": 0.45, "below_conduction_band_eV": 1.14}, {"charges": "+1/0", "above_valence_band_eV": 0.85, "below_conduction_band_eV": 0.73}], "formation_energy_with_fermi_level_at_valence_band_top_eV": {"+2": 1.32, "+1": 1.76, "0": 2.61}, "formation_energy_with_fermi_level_in_mid_gap_eV": 2.55, "growth_for_these_energies": {"favours_the_defect": "most", "chemical_potentials_from_elements_at_0_K_eV": {"Zn": -0.58}, "in_equilibrium_with": ["elemental W", "solid ZnS from the Materials Project"]}, "unpaired_electrons": {"+2": 0, "+1": 1, "0": 0}, "capture_of_a_carrier": {"check_of_the_relaxation_energy": {"method": "r²SCAN+rVV10 in VASP, on its own structures, corrected for each cell's size", "in_the_first_supercell_at_one_k_point_eV": 0.03, "in_114_atoms_with_four_k_points_eV": 0.01}, "charge_before": 0, "captures": "hole", "zero_phonon_line_eV": 0.85, "relaxation_energy_eV": 0.03, "mean_phonon_energy_meV": null, "huang_rhys_factor": null, "classical_barrier_to_nonradiative_capture_eV": null, "emission_peak_if_radiative_eV": 0.82, "emission_width_at_300_K_eV": 0.09}}, "bader_charges": {"method": "Bader's partition of r²SCAN+rVV10's density in our DFT code, on VASP's structures and spins, in units of e. They are usually much smaller than formal charges.", "by_the_cell's_charge": {"+2": {"guest": 1.08, "nearest_neighbours": [{"element": "S", "count": 6, "mean_charge": -0.81, "in_the_perfect_crystal": -0.73}]}, "+1": {"guest": 0.91, "nearest_neighbours": [{"element": "S", "count": 6, "mean_charge": -0.81, "in_the_perfect_crystal": -0.73}]}, "0": {"guest": 0.75, "nearest_neighbours": [{"element": "S", "count": 6, "mean_charge": -0.81, "in_the_perfect_crystal": -0.73}]}}}, "second_code": {"method": "Our DFT code repeated the stable states in r²SCAN+rVV10 as single points on VASP's structures and spins, with its own PAW files and its own energies of the elements. It then searched each for a lower electronic state, with the spin free and the atoms held. The structures, the band edges, any change in a larger supercell and any hydrogen-like estimate are taken from the first calculation, so those aren't checked.", "levels_above_valence_band": {"(+2/+1)": {"VASP_eV": 0.45, "dft_eV": 0.45, "difference_as_percent_of_the_gap": 0.4}, "(+1/0)": {"VASP_eV": 0.85, "dft_eV": 0.85, "difference_as_percent_of_the_gap": -0.1}}, "formation_energy_from_the_elements_in_mid_gap": {"VASP_eV": 2.0, "dft_eV": 1.97, "difference_as_percent": -1.1}, "search_by_charge": {"+2": "It found no state more than 0.05 eV lower.", "+1": "It found no state more than 0.05 eV lower.", "0": "It found no state more than 0.05 eV lower."}}, "g0w0": {"method": "Our DFT code ran G₀W₀ from r²SCAN, without spin–orbit coupling, on the host's own cell, with a k-mesh of 5×5×2, and on the defect's closed shells, with the supercell's 54 sites and one k-point. A closed shell's quasiparticle gives the level with the atoms held, and our own code corrects that for the cell's size, taking its charge as a point. It also adds the change that treating the layers as dielectric slabs makes to r²SCAN+rVV10's level in that cell. VASP's energy of the relaxation that follows is added where an electron leaves, and subtracted where one arrives. A level that takes several electrons at once is the mean of its steps. These levels weren't converged in the cell's size or checked against measurements, and a d or f level can depend strongly on the functional from which G₀W₀ starts.", "host's_gap_eV": 1.58, "levels": {"(+2/+1)": {"r²SCAN+rVV10's_level_as_percent_of_HSE06's_gap": 28, "G₀W₀'s_level_above_its_valence_band_eV": 0.4, "as_percent_of_its_gap": 25, "steps": [{"from_charge": 2, "to_charge": 1, "G₀W₀'s_level_with_the_atoms_held_eV": 0.5, "r²SCAN+rVV10's_relaxation_energy_eV": 0.03, "change_in_a_larger_supercell_eV": -0.07}]}, "(+1/0)": {"r²SCAN+rVV10's_level_as_percent_of_HSE06's_gap": 54, "G₀W₀'s_level_above_its_valence_band_eV": 0.83, "as_percent_of_its_gap": 52, "steps": [{"from_charge": 0, "to_charge": 1, "G₀W₀'s_level_with_the_atoms_held_eV": 0.85, "r²SCAN+rVV10's_relaxation_energy_eV": 0.03, "change_in_a_larger_supercell_eV": -0.05}]}}}}, "HSE06": {"method": {"name": "HSE06 supercell at one k-point, with the atoms relaxed from where r²SCAN+rVV10 left them after a search in PBEsol, and corrected for its size, with r²SCAN+rVV10's changes of energy in a larger supercell of 114 atoms at four k-points", "program": "Our DFT code, after the semilocal runs in VASP 6.6.1, with our own scripts for the search, the relaxations and the size correction", "known_error": "As it's run here, against 9 measured levels of interstitials (all in Si or Ge), this method was 0.13 eV off on average, or 12% of the gap (28% at worst), where guessing mid-gap is 26% off. Any that it didn't find in the gap (2) count as at its edge. That missed our pass mark, since it lacked over a fifth of the levels. It gave no value for 1 more. The tests of the method as it's run here weren't blind: the calculation, and our rules for which values count, were refined after results on those cases had been seen, though nothing was fitted to them."}, "values": {"host_band_gap_eV": 1.59, "stable_charges": [2, 1, 0], "further_charges_may_be_stable": true, "transition_levels": [{"charges": "+2/+1", "above_valence_band_eV": 0.47, "below_conduction_band_eV": 1.12}, {"charges": "+1/0", "above_valence_band_eV": 0.88, "below_conduction_band_eV": 0.71}], "capture_of_a_carrier": {"check_of_the_relaxation_energy": {"method": "r²SCAN+rVV10 in VASP, on its own structures, corrected for each cell's size", "in_the_first_supercell_at_one_k_point_eV": 0.03, "in_114_atoms_with_four_k_points_eV": 0.01}, "charge_before": 0, "captures": "hole", "zero_phonon_line_eV": 0.88, "relaxation_energy_eV": 0.02, "mean_phonon_energy_meV": null, "huang_rhys_factor": null, "classical_barrier_to_nonradiative_capture_eV": null, "emission_peak_if_radiative_eV": 0.86, "emission_width_at_300_K_eV": 0.08}}}, "DD-RSH-CAM": {"method": {"name": "DD-RSH-CAM supercell at one k-point, with the atoms relaxed from where r²SCAN+rVV10 left them after a search in PBEsol, and corrected for its size, with r²SCAN+rVV10's changes of energy in a larger supercell of 114 atoms at four k-points", "program": "Our DFT code, after the semilocal runs in VASP 6.6.1, with our own scripts for the search, the relaxations and the size correction", "known_error": "As it's run here, against 9 measured levels of interstitials (all in Si or Ge), this method was 0.23 eV off on average, or 20% of the gap (54% at worst), and mostly too high, where guessing mid-gap is 26% off. Any that it didn't find in the gap (2) count as at its edge. That missed our pass mark, since it lacked over a fifth of the levels. It gave no value for 1 more. The tests of the method as it's run here weren't blind: the calculation, and our rules for which values count, were refined after results on those cases had been seen, though nothing was fitted to them."}, "values": {"host_band_gap_eV": 1.62, "stable_charges": [2, 1, 0], "further_charges_may_be_stable": true, "transition_levels": [{"charges": "+2/+1", "above_valence_band_eV": 0.5, "below_conduction_band_eV": 1.12}, {"charges": "+1/0", "above_valence_band_eV": 0.91, "below_conduction_band_eV": 0.71}], "capture_of_a_carrier": {"check_of_the_relaxation_energy": {"method": "r²SCAN+rVV10 in VASP, on its own structures, corrected for each cell's size", "in_the_first_supercell_at_one_k_point_eV": 0.03, "in_114_atoms_with_four_k_points_eV": 0.01}, "charge_before": 0, "captures": "hole", "zero_phonon_line_eV": 0.91, "relaxation_energy_eV": 0.02, "mean_phonon_energy_meV": null, "huang_rhys_factor": null, "classical_barrier_to_nonradiative_capture_eV": null, "emission_peak_if_radiative_eV": 0.88, "emission_width_at_300_K_eV": 0.08}}}}, "agreement": "The functionals r²SCAN+rVV10, HSE06 and DD-RSH-CAM agree that this defect can turn positive (a donor level), and that it is stable at a charge of +2, +1 and 0. A level counts here however deep it is, and needn't dope the crystal. Further charges may be stable in each. Of the levels that can be compared, (+2/+1) differs most: r²SCAN+rVV10, HSE06 and DD-RSH-CAM put it 28%, 30% and 31% of the way up their gaps, and differ by 3% of the gap. These results aren't independent: the hybrids start from r²SCAN+rVV10's structures and spins, or from each other's, and try no other charge, and r²SCAN+rVV10 takes HSE06's band edges.", "formation_energy_from_the_elements_in_mid_gap": {"about": "The guest comes from its element at 0 K, and any atom that it replaces returns to its own, so no compound limits their chemical potentials. The Fermi level is in the middle of HSE06's gap, and each method has its own lowest charge there. The elements have r²SCAN's structures and magnetic orders in each method, but for weak moments and moves worth under 0.05 eV, and any change that r²SCAN found in a larger supercell is added in each. Unless it's noted otherwise, the r²SCAN and rev-vdW-DF2 values are VASP's, shifted by our DFT code's difference from it on single points in r²SCAN. The HSE06 value comes from the same code and supercells as its levels, with no dispersion forces. The rev-vdW-DF2 value comes from single points in VASP on r²SCAN's structures and spins, at each charge within 0.5 eV of the lowest in r²SCAN. HSE06's and rev-vdW-DF2's formation energies haven't been checked against measurements. The charge in mid-gap is +1 in r²SCAN+rVV10, +1 in HSE06, 0 in rev-vdW-DF2.", "r²SCAN+rVV10": {"program": "VASP, shifted towards our DFT code", "charge": 1, "energy_eV": 1.97}, "HSE06": {"program": "our DFT code", "charge": 1, "energy_eV": 2.24, "by_charge_with_fermi_level_at_valence_band_top_eV": {"+2": 0.98, "+1": 1.45, "0": 2.33}}, "rev-vdW-DF2": {"program": "VASP, shifted towards our DFT code", "charge": 0, "energy_eV": 1.9}, "agreement": {"on_the_sign": "they agree", "spread_eV": 0.34, "spread_as_percent_of_the_mean_size": 17}}, "explaining_quantities": {"about": "These are for the first supercell, and the charges that came out stable, except those whose energy is only an estimate. Each functional relaxes from the last one's structure, and stops once it's predicted to gain under 8 meV more (16 in r²SCAN, after its first step), so distances may be a few hundredths of an Å off its own minimum, or still the last one's. One k-point can split bonds that should be equal, by as much as 6% for a soft centre in a narrow gap, and so a splitting of that size doesn't show a real distortion. A guest's move off its site may be false too. Orbitals are Kohn–Sham ones at the supercell's one k-point, which misses the band edges, and count from that functional's own valence-band top with no correction for the cell's charge, so they aren't transition levels. The nearest atoms needn't all be bonded.", "host_band_edges_on_r²SCAN+rVV10's_structure_with_the_mean_potentials_aligned": {"r²SCAN+rVV10": {"valence_band_top_eV": 0.0, "conduction_band_bottom_eV": 1.15}, "HSE06": {"valence_band_top_eV": -0.25, "conduction_band_bottom_eV": 1.33}}, "host_static_permittivity_in_r²SCAN_principal_values": [5.4, 13.3, 13.3], "r²SCAN+rVV10": {"moments_and_shares": "within VASP's atomic spheres", "by_charge": {"+2": {"no_atom_moved_in_this_functional": true, "nearest_atoms_Å": {"S": [2.44, 2.44, 2.44, 2.46, 2.46, 2.46]}, "largest_move_of_a_host_atom_Å": 0.09, "the_cell's_moment_μB": 0, "highest_filled_orbital": {"eV": -0.36, "percent_on_the_guest": 0}, "lowest_empty_orbital": {"eV": 0.7, "percent_on_the_guest": 17}}, "+1": {"no_atom_moved_in_this_functional": true, "nearest_atoms_Å": {"S": [2.46, 2.47, 2.47, 2.48, 2.48, 2.49]}, "largest_move_of_a_host_atom_Å": 0.1, "the_cell's_moment_μB": 1, "moment_on_the_guest_μB": 0.16, "highest_filled_orbital": {"eV": 0.61, "percent_on_the_guest": 18}, "lowest_empty_orbital": {"eV": 0.82, "percent_on_the_guest": 17}}, "0": {"nearest_atoms_Å": {"S": [2.46, 2.47, 2.47, 2.48, 2.49, 2.5]}, "largest_move_of_a_host_atom_Å": 0.11, "the_cell's_moment_μB": 0, "highest_filled_orbital": {"eV": 0.74, "percent_on_the_guest": 17}, "lowest_empty_orbital": {"eV": 1.46, "percent_on_the_guest": 0}}}}, "HSE06": {"moments_and_shares": "Hirshfeld's and Voronoi's, in our DFT code", "by_charge": {"+2": {"no_atom_moved_in_this_functional": true, "nearest_atoms_Å": {"S": [2.45, 2.45, 2.45, 2.47, 2.47, 2.47]}, "largest_move_of_a_host_atom_Å": 0.09, "the_cell's_moment_μB": 0, "highest_filled_orbital": {"eV": -0.41, "percent_on_the_guest": 0}, "lowest_empty_orbital": {"eV": 1.11, "percent_on_the_guest": 17}}, "+1": {"no_atom_moved_in_this_functional": true, "nearest_atoms_Å": {"S": [2.47, 2.48, 2.48, 2.48, 2.48, 2.49]}, "largest_move_of_a_host_atom_Å": 0.1, "the_cell's_moment_μB": 1, "moment_on_the_guest_μB": 0.18, "highest_filled_orbital": {"eV": 0.74, "percent_on_the_guest": 18}, "lowest_empty_orbital": {"eV": 1.23, "percent_on_the_guest": 17}}, "0": {"nearest_atoms_Å": {"S": [2.47, 2.48, 2.48, 2.49, 2.5, 2.5]}, "largest_move_of_a_host_atom_Å": 0.12, "the_cell's_moment_μB": 0, "highest_filled_orbital": {"eV": 0.88, "percent_on_the_guest": 18}, "lowest_empty_orbital": {"eV": 1.93, "percent_on_the_guest": 1}}}}, "DD-RSH-CAM": {"moments_and_shares": "Hirshfeld's and Voronoi's, in our DFT code", "by_charge": {"+2": {"nearest_atoms_Å": {"S": [2.45, 2.45, 2.45, 2.47, 2.47, 2.47]}, "largest_move_of_a_host_atom_Å": 0.08, "the_cell's_moment_μB": 0, "highest_filled_orbital": {"eV": -0.39, "percent_on_the_guest": 0}, "lowest_empty_orbital": {"eV": 1.19, "percent_on_the_guest": 17}}, "+1": {"nearest_atoms_Å": {"S": [2.47, 2.48, 2.48, 2.48, 2.49, 2.49]}, "largest_move_of_a_host_atom_Å": 0.1, "the_cell's_moment_μB": 1, "moment_on_the_guest_μB": 0.17, "highest_filled_orbital": {"eV": 0.74, "percent_on_the_guest": 18}, "lowest_empty_orbital": {"eV": 1.3, "percent_on_the_guest": 16}}, "0": {"no_atom_moved_in_this_functional": true, "nearest_atoms_Å": {"S": [2.47, 2.48, 2.48, 2.49, 2.49, 2.5]}, "largest_move_of_a_host_atom_Å": 0.11, "the_cell's_moment_μB": 0, "highest_filled_orbital": {"eV": 0.87, "percent_on_the_guest": 17}, "lowest_empty_orbital": {"eV": 1.96, "percent_on_the_guest": 1}}}}}, "structure": {"host": {"relaxed_in": "r²SCAN+rVV10", "relaxed_by": "our DFT code", "cell": {"a": 3.17, "c": 12.494}, "sites": [["W", "2c", "1/3", "2/3", 0.25], ["S", "4f", "1/3", "2/3", 0.6249]], "starting_structure": "a measured one from the Crystallography Open Database"}, "defect_in_r²SCAN+rVV10": {"supercell_vectors_Å": [[9.511, 0.0, 0.0], [4.756, 8.237, 0.0], [0.0, 0.0, 12.494]], "the_16_nearest_atoms_from_the_guest_by_charge_Å": {"+2": [["S", 0.02, -1.8, 1.64], ["S", -1.55, 0.93, 1.64], ["S", -1.56, -0.9, -1.66], ["S", 0.01, 1.82, -1.65], ["S", 1.58, -0.91, -1.65], ["S", 1.58, 0.92, 1.64], ["W", -1.58, -0.91, 3.19], ["W", 1.61, -0.91, 3.2], ["W", -1.58, 0.93, -3.21], ["W", 0.02, -1.83, -3.21], ["W", 0.01, 1.86, 3.2], ["W", 1.61, 0.93, -3.21], ["S", -3.15, -1.81, 1.62], ["S", -3.16, 1.84, -1.63], ["S", 0.01, -3.66, -1.63], ["S", 3.19, -1.81, 1.62]], "+1": [["S", 0.01, -1.82, 1.66], ["S", 0.01, 1.83, -1.66], ["S", -1.58, 0.92, 1.66], ["S", 1.59, -0.92, -1.66], ["S", -1.59, -0.92, -1.67], ["S", 1.6, 0.93, 1.66], ["W", -1.58, 0.92, -3.22], ["W", -1.59, -0.91, 3.22], ["W", 0.01, -1.83, -3.22], ["W", 1.59, -0.91, 3.21], ["W", 0.0, 1.84, 3.21], ["W", 1.6, 0.92, -3.22], ["S", -3.16, -1.82, 1.64], ["S", -3.17, 1.83, -1.64], ["S", 3.18, -1.82, 1.64], ["S", 0.01, -3.66, -1.64]], "0": [["S", 0.01, -1.82, 1.65], ["S", -1.58, 0.93, 1.66], ["S", 0.01, 1.84, -1.66], ["S", 1.6, -0.91, -1.66], ["S", -1.6, -0.92, -1.67], ["S", 1.62, 0.94, 1.66], ["W", -1.58, -0.91, 3.21], ["W", 1.6, -0.9, 3.21], ["W", -1.58, 0.92, -3.22], ["W", 0.01, 1.84, 3.21], ["W", 0.01, -1.83, -3.22], ["W", 1.6, 0.92, -3.22], ["S", -3.16, -1.82, 1.64], ["S", -3.16, 1.83, -1.65], ["S", 0.01, -3.66, -1.64], ["S", 3.18, -1.82, 1.64]]}}}, "notes": {"on all the methods": ["Charges from +2 to 0 were calculated, in a supercell of 54 atoms whose images lie 9.5 Å apart. There, at one mean-value k-point, away from Γ, VASP relaxed 44 defect structures with PBEsol, and then, with r²SCAN+rVV10, the best at each charge that the defect held. A relaxation stops, often at its first step in the second functional, once it is predicted to gain under 4 meV more in the first or 8 meV in the second (16 after its first step), and that gain is counted. One that runs out of steps may have up to 50 meV left. The size correction (after Kumagai and Oba) uses a static permittivity of 5.4 to 13.3 by axis. That correction takes the crystal as uniform, and served for the search's comparisons of sites, structures and spins in PBEsol and r²SCAN+rVV10, and for relaxation energies. For the formation energies and levels it was then replaced, in each functional and supercell, by a like correction for a Gaussian charge in a stack of dielectric slabs, one for each layer, with 0.8 Å of vacuum between them and the same overall permittivities. That includes a dipole across the nearest gap between layers, whose size was matched to the far atoms' potentials. None of the tests against measurements used the slabs. Of the structures in PBEsol, 36 began from random places, at charges of +2, +1 and 0. Where PBEsol left other forms near the best there, the lowest few were relaxed in r²SCAN+rVV10 too. That stage found no clearly lower state that is counted. Since the first supercell's size can decide between close structures, three more of them, at charges of +2 and +1, were relaxed in r²SCAN+rVV10 in a larger one too. No clearly lower state came of that.", "Each layer's mean position in its plane was held, since in a supercell one defect can make whole layers slide, as it couldn't in a large crystal. No run was made at a negative charge, since the search stops where PBEsol shows no level of the defect's own for more electrons, so such a state isn't ruled out.", "Only its likeliest places and some random ones were calculated, so a lower one may have been missed.", "A guest that takes a host atom's site, and leaves that atom between the others, can count as this defect too, but the search often misses such forms. The values aren't compared with those of the two as separate defects, which may cost less.", "Only the nearest neighbours are listed, so longer bonds may be left out.", "Every value leaves out spin–orbit coupling, which in r²SCAN+rVV10 narrows the host's gap by 0.05 eV (4%).", "The host was relaxed with its symmetry kept. On a coarser k-mesh that both codes took, VASP's gap with the supercell's PAW files differs from our DFT code's in HSE06 by +0.033 eV (+2.1%), and in DD-RSH-CAM by +0.042 eV (+2.6%). The conduction-band bottom is set by our DFT code's gap, so depths below it from VASP's cells would change by as much against VASP's own.", "DD-RSH-CAM's share of exact exchange comes from the electronic permittivity in r²SCAN, and wasn't made self-consistent. Fitted to the screening in the random-phase approximation on r²SCAN's bands, its inverse range is 1.40 Å⁻¹.", "The search can still miss a lower structure. In 91 settled defects of a random sample, twelve further random starting structures at each charge that they held lowered the least energy at some Fermi level by over 0.1 eV in 11, in r²SCAN's first supercell. The median of those falls was 0.4 eV (17% of the gap), and the largest 1.9 eV. Counting unstable charges too, 27 of 424 states fell by over 0.1 eV. This record's values include no such further random structures.", "To scale any error here, 0.1 eV is 6.3% of this crystal's gap in HSE06. The tests and other runs of ours that the methods' notes cite mostly used earlier builds of the programs."], "on r²SCAN+rVV10": ["Aligned by the mean electrostatic potential, HSE06's valence-band top lies 0.25 eV below r²SCAN+rVV10's, and its conduction-band bottom 0.19 eV above r²SCAN+rVV10's, whose gap is 1.15 eV with the supercell's settings. Unless it is said below, a deep level stays put while those edges move, so its depth changes by that edge's shift.", "With r²SCAN+rVV10, VASP also relaxed the states that are stable or nearly so in a larger supercell, of 114 atoms whose images lie 13.8 Å apart, and corrected them likewise. That changed their energies by +0.04 eV at +2, −0.03 eV at +1 and −0.08 eV at 0. In that cell they and the perfect crystal were last relaxed with four k-points in place of one, which by itself changed their energies by up to 0.01 eV. The results include those changes, while the structures and the relaxation that follows a capture are the first cell's. Any other charge takes the change of the nearest one that was repeated. Counting from the valence-band top, the first cell alone gave (+2/+1) at 0.52 eV; (+1/0) at 0.90 eV.", "At a charge of +2, it has 6 S at 2.45 Å. At a charge of +1, with one unpaired electron and 76% of the atoms' spin on one Zn and six W, it has 6 S at 2.46 to 2.49 Å. At a charge of 0, it has 6 S at 2.46 to 2.50 Å.", "From its element at 0 K, whatever else that would form, it costs 0.58 eV less.", "At a charge of 0 the defect can capture a hole from the valence-band top, which frees 0.85 eV. The atoms then move, by 0.8 amu^½ Å in mass-weighted distance, and give 0.03 eV to phonons, so the emission peaks at 0.82 eV. They relax too little within the cell for the phonons' energy to be told from noise, but by a classical estimate the band is 0.09 eV wide at half its height at 300 K. As it came, that energy is 24 meV, for a Huang–Rhys factor of 1.2, which is only for information. The two states' parabolas cross 5.6 eV up, which is the classical barrier to capture without light. Any error in HSE06's gap passes into these energies. With so little relaxation the barrier can't be told from noise either. In our tests of an earlier version of this method in GaN, emission peaks were 0.15 to 0.9 eV too low, or 4 to 26% of its gap.", "The chemical potentials rest on energies at 0 K in r²SCAN+rVV10, by our DFT code, of the elements, the host and any competing phases, each relaxed within its symmetry and searched for lower magnetic states in small cells. Those phases were picked from lists of known and predicted crystals by earlier calculations and learned potentials' estimates, so one may have been missed. Unmeasured cells that seem to be only the host with a little of the guest weren't counted."], "on HSE06": ["Our DFT code then relaxed the perfect cell and three of the defect's structures in HSE06, on the same lattice but without dispersion forces. The perfect cell's atoms moved by up to 0.01 Å, which gained 0.04 eV, and the defect's structures were given the same moves beforehand. The valence-band top and the gap of 1.59 eV are HSE06's by our DFT code for the crystal's own cell, whose atoms were relaxed likewise, but on a k-mesh and with its symmetry kept. That widened the gap by 0.01 eV.", "At each structure's end our DFT code searched for a lower electronic state, with the net spin free. The atoms were held in that search, so it can miss a state that is lower only once they have moved. For the states that count it found none more than 0.03 eV lower.", "With r²SCAN+rVV10, VASP also relaxed the states that are stable or nearly so in a larger supercell, of 114 atoms whose images lie 13.8 Å apart, and corrected them likewise. That changed their energies by +0.04 eV at +2, −0.03 eV at +1 and −0.08 eV at 0. In that cell they and the perfect crystal were last relaxed with four k-points in place of one, which by itself changed their energies by up to 0.01 eV. HSE06 wasn't run in that cell, and its energies at those charges are given the same changes. Any other charge takes the change of the nearest one that was repeated.", "As the Fermi level rises through the gap, the defect's charge goes from +2 to +1, then 0. (+2/+1) lies 0.47 eV above the valence-band top and 1.12 eV below the conduction-band bottom. (+1/0) lies 0.88 eV above the valence-band top and 0.71 eV below the conduction-band bottom. No negative state was found to be stable in the gap.", "Counting from the valence-band top, the study from r²SCAN+rVV10's energies, in HSE06's gap of 1.58 eV on r²SCAN's structure, has (+2/+1) at 0.44 eV; (+1/0) at 0.85 eV.", "At a charge of +2, it has 6 S at 2.46 Å. At a charge of +1, with one unpaired electron and 41% of the atoms' spin on one Zn and three W, it has 6 S at 2.48 Å. At a charge of 0, it has 6 S at 2.47 to 2.50 Å.", "The defect's own relaxation in HSE06 gained 0.00 eV at +2, 0.00 eV at +1 and 0.00 eV at 0.", "At a charge of 0 the defect can capture a hole from the valence-band top, which frees 0.88 eV. The atoms then move, by 0.9 amu^½ Å in mass-weighted distance, and give 0.02 eV to phonons, so the emission peaks at 0.86 eV. They relax too little within the cell for the phonons' energy to be told from noise, but by a classical estimate the band is 0.08 eV wide at half its height at 300 K. As it came, that energy is 24 meV, for a Huang–Rhys factor of 1.0, which is only for information. The two states' parabolas cross 7.7 eV up, which is the classical barrier to capture without light. Any error in HSE06's gap passes into these energies. With so little relaxation the barrier can't be told from noise either. This hybrid's light, as it's calculated here, wasn't checked against measurement."], "on DD-RSH-CAM": ["Our DFT code then relaxed the perfect cell and three of the defect's structures in DD-RSH-CAM, on the same lattice but without dispersion forces. The perfect cell's atoms moved by up to 0.01 Å, which gained 0.03 eV, and the defect's structures were given the same moves beforehand. The valence-band top and the gap of 1.62 eV are DD-RSH-CAM's by our DFT code for the crystal's own cell, whose atoms were relaxed likewise, but on a k-mesh and with its symmetry kept. That widened the gap by 0.01 eV. DD-RSH-CAM's share of exact exchange falls from 100% at short range to 9% at long range, which is the inverse of the crystal's electronic permittivity, and is half way between at 0.3 Å. Where a band edge is made of d levels whose shell isn't full, DD-RSH-CAM's gap can be far too wide: by 1 to 3 eV in the monoxides from MnO to NiO (Liu et al., 2020, J. Phys.: Condens. Matter 32, 015502). In our tests it is 0.7 eV too wide in TiO₂, whose shell is empty, and in LiCoO₂, whose cobalt has no moment, it is 6.5 eV where HSE06 gives 4.2.", "At each structure's end our DFT code searched for a lower electronic state, with the net spin free. The atoms were held in that search, so it can miss a state that is lower only once they have moved. For the states that count it found none more than 0.03 eV lower.", "With r²SCAN+rVV10, VASP also relaxed the states that are stable or nearly so in a larger supercell, of 114 atoms whose images lie 13.8 Å apart, and corrected them likewise. That changed their energies by +0.04 eV at +2, −0.03 eV at +1 and −0.08 eV at 0. In that cell they and the perfect crystal were last relaxed with four k-points in place of one, which by itself changed their energies by up to 0.01 eV. DD-RSH-CAM wasn't run in that cell, and its energies at those charges are given the same changes. Any other charge takes the change of the nearest one that was repeated.", "As the Fermi level rises through the gap, the defect's charge goes from +2 to +1, then 0. (+2/+1) lies 0.50 eV above the valence-band top and 1.12 eV below the conduction-band bottom. (+1/0) lies 0.91 eV above the valence-band top and 0.71 eV below the conduction-band bottom. No negative state was found to be stable in the gap.", "Counting from the valence-band top, the study from r²SCAN+rVV10's energies, in HSE06's gap of 1.6 eV, has (+2/+1) at 0.44 eV; (+1/0) at 0.85 eV. That puts (+2/+1) 1.14 eV and (+1/0) 0.73 eV below HSE06's conduction-band bottom.", "At a charge of +2, it has 6 S at 2.46 Å. At a charge of +1, with one unpaired electron and 48% of the atoms' spin on one Zn and four W, it has 6 S at 2.48 Å. At a charge of 0, it has 6 S at 2.47 to 2.50 Å.", "The defect's own relaxation in DD-RSH-CAM gained 0.01 eV at +2, 0.01 eV at +1 and 0.00 eV at 0.", "At a charge of 0 the defect can capture a hole from the valence-band top, which frees 0.91 eV. The atoms then move, by 1.0 amu^½ Å in mass-weighted distance, and give 0.02 eV to phonons, so the emission peaks at 0.88 eV. They relax too little within the cell for the phonons' energy to be told from noise, but by a classical estimate the band is 0.08 eV wide at half its height at 300 K. As it came, that energy is 29 meV, for a Huang–Rhys factor of 0.7, which is only for information. The two states' parabolas cross 9.2 eV up, which is the classical barrier to capture without light. Any error in DD-RSH-CAM's gap passes into these energies. With so little relaxation the barrier can't be told from noise either. This hybrid's light, as it's calculated here, wasn't checked against measurement."]}, "run_times": ["HSE06 single point, with a search for lower states, in our DFT code, 2 runs (54 to 55 atoms): 12 to 15 s each on one H200.", "HSE06 relaxation, with a search for lower states, in our DFT code, 4 runs (54 to 55 atoms): 11 to 18 s each on one H200.", "HSE06 band edges of the host in our DFT code (6 atoms): 5 s on 16 vCPUs (AMD EPYC).", "HSE06 relaxation of the host's own cell in our DFT code (6 atoms): 15 s on 8 vCPUs (AMD EPYC).", "HSE06 band edges of the host in our DFT code (6 atoms): 19 s on 8 vCPUs (AMD EPYC).", "DD-RSH-CAM single point, with a search for lower states, in our DFT code, 2 runs (54 to 55 atoms): 23 to 42 s each on one H200.", "DD-RSH-CAM relaxation, with a search for lower states, in our DFT code, 4 runs (54 to 55 atoms): 20 to 30 s each on one H200.", "DD-RSH-CAM band edges of the host in our DFT code (6 atoms): 8 s on 16 vCPUs (AMD EPYC).", "DD-RSH-CAM relaxation of the host's own cell in our DFT code (6 atoms): 13 s on 8 vCPUs (AMD EPYC).", "DD-RSH-CAM band edges of the host in our DFT code (6 atoms): 12 s on 8 vCPUs (AMD EPYC).", "HSE06 single point of a reference in our DFT code (2 atoms): 24 s on 8 vCPUs (AMD EPYC).", "r²SCAN+rVV10 single point, with a search for lower states, in our DFT code, 4 runs (54 to 55 atoms): 26 to 87 s each on 8 vCPUs (AMD EPYC, Intel Xeon).", "r²SCAN+rVV10 single point of a reference in our DFT code (2 atoms): 6 s on 8 vCPUs (AMD EPYC).", "G₀W₀ of the host in our DFT code (6 atoms): 31 s on 16 vCPUs (Intel Xeon).", "G₀W₀ of a doped supercell in our DFT code, 2 runs (55 atoms): 56 to 59 s each on 16 vCPUs (Intel Xeon)."]}